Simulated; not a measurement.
{"formula": "GdYO2Se", "space_group": "P3m1", "property": "electric field gradients and quadrupole couplings", "method": {"name": "r²SCAN", "program": "dft", "known_error": "In our tests on 74 crystals, none a known magnet or with a U, 83 quadrupole couplings lay typically 10% from the measured ones, but small ones can be far off, and in four salts with nearly degenerate d orbitals Fe's Mössbauer splittings were mostly 1.6 to 3 times too large."}, "notes": ["The gradients are for atoms at rest. Vzz is the tensor's principal value of largest size. A coupling is the size of eQVzz/h, for the isotope's tabulated quadrupole moment Q (Stone, IAEA, INDC(NDS)-0833, 2021). A site's number counts its element's sites in the structure's order.", "Spin–orbit coupling is left out, which can move the gradients at and beside Gd. In our tests it moved some heavy elements' by next to nothing, and Bi's in Bi₂Se₃ by over half.", "The gradient at Gd is less sure than the known error says: in our tests on three metals, Gd's was 0.4 to 1.6 times the measured one.", "The gradients are those of the magnetic state, whose order, uneven filling of the orbitals or slight distortion can give a site a gradient or an asymmetry that the structure's symmetry forbids. Where it makes a site's atoms differ, the largest is given. An NQR line leaves out the hyperfine field of that order, which would split it.", "The remaining notes are on the crystal's structure and ground state.", "The gap in r²SCAN is typically 20 to 30% too narrow, by our tests.", "r²SCAN can choose the wrong magnetic order, or give one to a crystal that really has none."], "structure": {"cell": {"a": 3.862, "c": 6.839}, "sites": [["Gd", "1a", 0, 0, 0], ["Y", "1b", "1/3", "2/3", 0.4189], ["O", "1a", 0, 0, 0.3373], ["O", "1b", "1/3", "2/3", 0.087], ["Se", "1c", "2/3", "1/3", 0.707]], "relaxed_in": "r²SCAN", "starting_structure": "a calculated one from the Open Quantum Materials Database"}, "values": {"sites": {"Gd": {"Vzz_1e21_V_per_m2": -0.65, "asymmetry": 0.01, "isotope": "155Gd", "quadrupole_coupling_size_MHz": 20.1, "highest_NQR_line_MHz": 10.0}, "Y": {"Vzz_1e21_V_per_m2": -0.26, "asymmetry": 0.0}, "O1": {"Vzz_1e21_V_per_m2": -1.99, "asymmetry": 0.0, "Vzz_axis": "along c (towards a neighbouring Gd)", "isotope": "17O", "quadrupole_coupling_size_MHz": 1.23, "highest_NQR_line_MHz": 0.369}, "O2": {"Vzz_1e21_V_per_m2": -1.6, "asymmetry": 0.01, "Vzz_axis": "along c (towards a neighbouring Y)", "isotope": "17O", "quadrupole_coupling_size_MHz": 0.993, "highest_NQR_line_MHz": 0.298}, "Se": {"Vzz_1e21_V_per_m2": 6.0, "asymmetry": 0.0}}}, "ground_state": {"method": "r²SCAN", "program": "dft", "energy_above_hull_meV_per_atom": 2, "magnetic_order": "antiferromagnetic"}, "notes_on_the_results": {"notes": ["By Löwdin's projections, O1's p orbital along the axis of Vzz holds 1.69 electrons, and the two across it 1.66 each on average; O2's p orbital along the axis of Vzz holds 1.68 electrons, and the two across it 1.65 each on average. These counts move charge from anions to cations, so they compare only between sites with like neighbours, and to about 0.03 electron. In our tests an imbalance of under 0.2 electron followed the gradient poorly."]}, "run_times": {"this_property": ["r²SCAN single point with electric field gradients (10 atoms, 288 k-points, spin-polarised): 28 s on 16 vCPUs (Intel Xeon).", "r²SCAN single point (10 atoms, 288 k-points, spin-polarised): 16 s on 16 vCPUs (AMD EPYC).", "Together these used 12 vCPU-minutes."]}}